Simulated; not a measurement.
{"formula": "AuIn2Se4", "space_group": "I-4", "property": "Mössbauer parameters", "of": {"nucleus": "197Au"}, "method": {"name": "r²SCAN+rVV10", "program": "dft", "known_error": "Those of linear gold(I) were 11 to 38% too small, and those of square-planar gold(III) up to 1.9 mm/s off, most of all where the measured one is near zero."}, "notes": ["Spin–orbit coupling is left out, which can move the gradients at and beside Au and In. In our tests it moved some heavy elements' by next to nothing, and Bi's in Bi₂Se₃ by over half."], "values": {"sites": {"Au": {"isomer_shift_mm_per_s": null, "quadrupole_splitting_mm_per_s": -0.16, "Vzz_1e21_V_per_m2": -1.53, "asymmetry": 0, "Vzz_axis": "along c"}}}, "structure": {"cell": {"a": 5.66, "c": 11.799}, "sites": [["Au", "2a", 0, 0, 0], ["In", "2b", 0, 0, 0.5], ["In", "2c", 0, 0.5, 0.25], ["Se", "8g", 0.2167, 0.2769, 0.8627]], "relaxed_in": "r²SCAN+rVV10", "starting_structure": "a calculated one from the Alexandria database"}, "ground_state": {"method": "r²SCAN+rVV10", "program": "dft", "energy_above_hull_meV_per_atom": 120, "magnetic_order": "none"}, "notes_on_the_results": {"notes": ["The parameters are for atoms at rest. Velocities are for the γ ray of 77.3 keV. The splitting has the sign of eQVzz, for the ground level's tabulated quadrupole moment Q of +547 mb (Stone, IAEA, INDC(NDS)-0833, 2021).", "At Au the isomer shift comes out as −0.89 mm/s.", "By Löwdin's projections in the DFT code, Au's d orbitals hold 9.66 electrons, and dxy + dx²−y² − (dxz + dyz)/2 − dz² is +0.08, with z along the axis of Vzz. These counts move charge from anions to cations, so they compare only between sites with like neighbours, and to about 0.03 electron. A positive imbalance makes Vzz more positive, but uneven p orbitals, which aren't counted, often outweigh it.", "The isomer shift is against a source in Pt, from the density at the nucleus by a straight line that is fitted to the measured shifts of 12 sites. It misses those by nearly a fifth of their range, so the shift isn't given as a value."]}, "run_times": {"this_property": ["r²SCAN+rVV10 single point with electric field gradients (7 atoms, 2,000 k-points): 2.3 min on 4 vCPUs (Intel Xeon).", "r²SCAN+rVV10 single point with electric field gradients on a coarser k-mesh as a check (7 atoms, 972 k-points): 28 s on 4 vCPUs (Intel Xeon).", "r²SCAN+rVV10 single point (7 atoms, 432 k-points): 68 s on 4 vCPUs (Intel Xeon).", "Together these used 15 vCPU-minutes."]}}